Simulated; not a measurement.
{"series": "infrared bands: dissociative adsorption, as the site's atoms change (reaction: AsH₃(g) → AsH₂* + H*; crystal: Si; face: (001)-2×1; cover of the other sites: none; site: the two atoms of one dimer)", "what_changes": "the site's atoms", "about": "These values are gathered from the members' own records, and the series may have further members that aren't given here. A pair of members is compared in the methods that have both. The methods disagree on it if two put it in opposite orders, each by more than any stated margin, and it's otherwise too close to tell if one is within that margin. Signs are counted likewise. A percentage is null where the mean size is within the margin. Agreement between methods doesn't show that they're right.", "quantities": [{"quantity": "the harmonic wavenumber of the mean M–H stretch of MH₂, after the step, in cm⁻¹", "methods_and_checks": ["Plane-wave PAW DFT on slabs in VASP 6.6.1, with each method's force constants at its own minimum, for the atoms around the named group alone. In the quantity's name, M stands for an added group's central atom, A for one of the face's own atoms other than C, N, O or a chalcogen, and Hal for a halogen. A mean is over r²SCAN+rVV10's modes of that motion, by our code's assignment, whatever their phase or intensity, so neither it nor a highest mode need be where a member's band peaks. The other methods' modes are matched to those. Anharmonicity, which these values lack, lowers a stretch of H by about 4%, or more if it's hydrogen-bonded. Against 31 measured bands of groups on semiconductors, r²SCAN+rVV10's wavenumbers (with anharmonicity for stretches of H, and otherwise harmonic) are a median 0.6% off, or 12 cm⁻¹, with 12 too high. 30 are within 6%, and the worst is 7% off. Of 23 differences of 20 cm⁻¹ or more between like bands, 23 have the right sign, and their median error is 30%. That passed our marks, which were a median of 2.5%, nine in ten within 6%, four signs in five, and differences to 50%."], "members": [{"member": "at the two atoms of one dimer (bare Si and bare C)", "note": "Here it's the mean As–H stretch of AsH₂ on Si.", "r²SCAN+rVV10": 2149.0, "rev-vdW-DF2": 2057.0, "PBEsol": 2073.0}, {"member": "at the two atoms of one dimer (bare Si and bare Ge)", "note": "Here it's the mean As–H stretch of AsH₂ on Si.", "r²SCAN+rVV10": 2129.0, "rev-vdW-DF2": 2032.0, "PBEsol": 2043.0}, {"member": "at the two atoms of one dimer (bare Si and bare Si)", "note": "Here it's the mean As–H stretch of AsH₂ on Si.", "r²SCAN+rVV10": 2130.0, "rev-vdW-DF2": 2036.0, "PBEsol": 2048.0}, {"member": "at the two atoms of one dimer (bare Si and bare Sn)", "note": "Here it's the mean As–H stretch of AsH₂ on Si. Its own record lists a doubt.", "r²SCAN+rVV10": 2112.0, "rev-vdW-DF2": 2014.0, "PBEsol": 2009.0}], "agreement": {"margin": 10.0, "all methods": {"on_each_member's_sign": {"agree": 4, "disagree": 0}, "on_each_pair's_order": {"agree": 5, "disagree": 0, "too_close_to_tell": 1}}, "rev-vdW-DF2 against r²SCAN+rVV10": {"on_each_member's_sign": {"agree": 4, "disagree": 0}, "on_each_pair's_order": {"agree": 5, "disagree": 0, "too_close_to_tell": 1}, "mean_difference": -95.2, "mean_absolute_difference_as_percent_of_the_mean_size": 4.5, "mean_absolute_difference_in_changes_between_members_as_percent_of_their_mean_size": 18.8}, "PBEsol against r²SCAN+rVV10": {"on_each_member's_sign": {"agree": 4, "disagree": 0}, "on_each_pair's_order": {"agree": 5, "disagree": 0, "too_close_to_tell": 1}, "mean_difference": -86.8, "mean_absolute_difference_as_percent_of_the_mean_size": 4.1, "mean_absolute_difference_in_changes_between_members_as_percent_of_their_mean_size": 75.9}}}, {"quantity": "the harmonic wavenumber of the mean A–H stretch of AH, after the step, in cm⁻¹", "methods_and_checks": ["Plane-wave PAW DFT on slabs in VASP 6.6.1, with each method's force constants at its own minimum, for the atoms around the named group alone. In the quantity's name, M stands for an added group's central atom, A for one of the face's own atoms other than C, N, O or a chalcogen, and Hal for a halogen. A mean is over r²SCAN+rVV10's modes of that motion, by our code's assignment, whatever their phase or intensity, so neither it nor a highest mode need be where a member's band peaks. The other methods' modes are matched to those. Anharmonicity, which these values lack, lowers a stretch of H by about 4%, or more if it's hydrogen-bonded. Against 31 measured bands of groups on semiconductors, r²SCAN+rVV10's wavenumbers (with anharmonicity for stretches of H, and otherwise harmonic) are a median 0.6% off, or 12 cm⁻¹, with 12 too high. 30 are within 6%, and the worst is 7% off. Of 23 differences of 20 cm⁻¹ or more between like bands, 23 have the right sign, and their median error is 30%. That passed our marks, which were a median of 2.5%, nine in ten within 6%, four signs in five, and differences to 50%."], "members": [{"member": "at the two atoms of one dimer (bare Si and bare Ge)", "note": "Here it's the mean Ge–H stretch of GeH on three Si.", "r²SCAN+rVV10": 2081.0, "rev-vdW-DF2": 1984.0, "PBEsol": 2014.0}, {"member": "at the two atoms of one dimer (bare Si and bare Si)", "note": "Here it's the mean Si–H stretch of SiH on three Si.", "r²SCAN+rVV10": 2164.0, "rev-vdW-DF2": 2085.0, "PBEsol": 2099.0}, {"member": "at the two atoms of one dimer (bare Si and bare Sn)", "note": "Here it's the mean Sn–H stretch of SnH on three Si. Its own record lists a doubt.", "r²SCAN+rVV10": 1871.0, "rev-vdW-DF2": 1783.0, "PBEsol": 1821.0}], "agreement": {"margin": 10.0, "all methods": {"on_each_member's_sign": {"agree": 3, "disagree": 0}, "on_each_pair's_order": {"agree": 3, "disagree": 0}}, "rev-vdW-DF2 against r²SCAN+rVV10": {"on_each_member's_sign": {"agree": 3, "disagree": 0}, "on_each_pair's_order": {"agree": 3, "disagree": 0}, "mean_difference": -88.0, "mean_absolute_difference_as_percent_of_the_mean_size": 4.3, "mean_absolute_difference_in_changes_between_members_as_percent_of_their_mean_size": 6.1}, "PBEsol against r²SCAN+rVV10": {"on_each_member's_sign": {"agree": 3, "disagree": 0}, "on_each_pair's_order": {"agree": 3, "disagree": 0}, "mean_difference": -60.7, "mean_absolute_difference_as_percent_of_the_mean_size": 3.0, "mean_absolute_difference_in_changes_between_members_as_percent_of_their_mean_size": 5.8}}}, {"quantity": "the harmonic wavenumber of the mean scissor of MH₂, after the step, in cm⁻¹", "methods_and_checks": ["Plane-wave PAW DFT on slabs in VASP 6.6.1, with each method's force constants at its own minimum, for the atoms around the named group alone. In the quantity's name, M stands for an added group's central atom, A for one of the face's own atoms other than C, N, O or a chalcogen, and Hal for a halogen. A mean is over r²SCAN+rVV10's modes of that motion, by our code's assignment, whatever their phase or intensity, so neither it nor a highest mode need be where a member's band peaks. The other methods' modes are matched to those. Anharmonicity, which these values lack, lowers a stretch of H by about 4%, or more if it's hydrogen-bonded. Against 31 measured bands of groups on semiconductors, r²SCAN+rVV10's wavenumbers (with anharmonicity for stretches of H, and otherwise harmonic) are a median 0.6% off, or 12 cm⁻¹, with 12 too high. 30 are within 6%, and the worst is 7% off. Of 23 differences of 20 cm⁻¹ or more between like bands, 23 have the right sign, and their median error is 30%. That passed our marks, which were a median of 2.5%, nine in ten within 6%, four signs in five, and differences to 50%."], "members": [{"member": "at the two atoms of one dimer (bare Si and bare Ge)", "note": "Here it's the mean scissor of AsH₂ on Si.", "r²SCAN+rVV10": 969.0, "rev-vdW-DF2": 938.0, "PBEsol": 925.0}, {"member": "at the two atoms of one dimer (bare Si and bare Si)", "note": "Here it's the mean scissor of AsH₂ on Si.", "r²SCAN+rVV10": 970.0, "rev-vdW-DF2": 939.0, "PBEsol": 926.0}, {"member": "at the two atoms of one dimer (bare Si and bare Sn)", "note": "Here it's the mean scissor of AsH₂ on Si. Its own record lists a doubt.", "r²SCAN+rVV10": 967.0, "rev-vdW-DF2": 936.0, "PBEsol": 921.0}], "agreement": {"margin": 10.0, "all methods": {"on_each_member's_sign": {"agree": 3, "disagree": 0}, "on_each_pair's_order": {"agree": 0, "disagree": 0, "too_close_to_tell": 3}}, "rev-vdW-DF2 against r²SCAN+rVV10": {"on_each_member's_sign": {"agree": 3, "disagree": 0}, "on_each_pair's_order": {"agree": 0, "disagree": 0, "too_close_to_tell": 3}, "mean_difference": -31.0, "mean_absolute_difference_as_percent_of_the_mean_size": 3.2, "mean_absolute_difference_in_changes_between_members_as_percent_of_their_mean_size": null}, "PBEsol against r²SCAN+rVV10": {"on_each_member's_sign": {"agree": 3, "disagree": 0}, "on_each_pair's_order": {"agree": 0, "disagree": 0, "too_close_to_tell": 3}, "mean_difference": -44.7, "mean_absolute_difference_as_percent_of_the_mean_size": 4.6, "mean_absolute_difference_in_changes_between_members_as_percent_of_their_mean_size": null}}}, {"quantity": "the harmonic wavenumber of the highest heavy-atom stretch of MH₂, after the step, in cm⁻¹", "methods_and_checks": ["Plane-wave PAW DFT on slabs in VASP 6.6.1, with each method's force constants at its own minimum, for the atoms around the named group alone. In the quantity's name, M stands for an added group's central atom, A for one of the face's own atoms other than C, N, O or a chalcogen, and Hal for a halogen. A mean is over r²SCAN+rVV10's modes of that motion, by our code's assignment, whatever their phase or intensity, so neither it nor a highest mode need be where a member's band peaks. The other methods' modes are matched to those. Anharmonicity, which these values lack, lowers a stretch of H by about 4%, or more if it's hydrogen-bonded. Against 31 measured bands of groups on semiconductors, r²SCAN+rVV10's wavenumbers (with anharmonicity for stretches of H, and otherwise harmonic) are a median 0.6% off, or 12 cm⁻¹, with 12 too high. 30 are within 6%, and the worst is 7% off. Of 23 differences of 20 cm⁻¹ or more between like bands, 23 have the right sign, and their median error is 30%. That passed our marks, which were a median of 2.5%, nine in ten within 6%, four signs in five, and differences to 50%."], "members": [{"member": "at the two atoms of one dimer (bare Si and bare Ge)", "note": "Here it's the highest heavy-atom stretch of AsH₂ on Si.", "r²SCAN+rVV10": 405.0, "rev-vdW-DF2": 388.0, "PBEsol": 393.0}, {"member": "at the two atoms of one dimer (bare Si and bare Sn)", "note": "Here it's the highest heavy-atom stretch of AsH₂ on Si. Its own record lists a doubt.", "r²SCAN+rVV10": 399.0, "rev-vdW-DF2": 381.0, "PBEsol": 389.0}], "agreement": {"margin": 10.0, "all methods": {"on_each_member's_sign": {"agree": 2, "disagree": 0}, "on_each_pair's_order": {"agree": 0, "disagree": 0, "too_close_to_tell": 1}}, "rev-vdW-DF2 against r²SCAN+rVV10": {"on_each_member's_sign": {"agree": 2, "disagree": 0}, "on_each_pair's_order": {"agree": 0, "disagree": 0, "too_close_to_tell": 1}, "mean_difference": -17.5, "mean_absolute_difference_as_percent_of_the_mean_size": 4.4, "mean_absolute_difference_in_changes_between_members_as_percent_of_their_mean_size": null}, "PBEsol against r²SCAN+rVV10": {"on_each_member's_sign": {"agree": 2, "disagree": 0}, "on_each_pair's_order": {"agree": 0, "disagree": 0, "too_close_to_tell": 1}, "mean_difference": -11.0, "mean_absolute_difference_as_percent_of_the_mean_size": 2.7, "mean_absolute_difference_in_changes_between_members_as_percent_of_their_mean_size": null}}}]}